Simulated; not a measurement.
{"formula": "PtN2Se2", "space_group": "C2/m", "property": "spin–orbit splittings at the band edges", "method": {"name": "r²SCAN with spin–orbit coupling", "program": "dft", "known_error": "In our tests on 11 semiconductors with no atom heavier than tellurium, r²SCAN's split-off energies were typically 5% under the measured ones (in Carrier and Wei, arXiv:cond-mat/0403409), while its gaps are usually too narrow, and its spin splittings have had only one test against measurement (Sakano et al., arXiv:1205.3005)."}, "notes": ["The bands, and so the gap, were made self-consistent with spin–orbit coupling, with no atom moved.", "The crystal has an inversion, which with time reversal keeps every level twofold, so no band's spins are split.", "Coordinates of k are in the reciprocal axes of the conventional cell.", "The remaining notes are on the crystal's structure and ground state.", "The gap in r²SCAN+rVV10 is typically 20 to 30% too narrow, by our tests.", "With spin–orbit coupling a gap in r²SCAN+rVV10 is usually too narrow, so it needn't be nearer the real one than the gap without."], "values": {"r²SCAN_gap_without_the_coupling_eV": 1.6, "r²SCAN_gap_with_the_coupling_eV": 1.42, "valence_top_at": "Γ", "conduction_bottom_at": "near k = (0, 0.5, 0.5)", "valence_spin_splitting_meV": 0, "valence_spin_splitting_coefficient_α_eV_Å": 0, "conduction_spin_splitting_meV": 0, "conduction_spin_splitting_coefficient_α_eV_Å": 0}, "structure": {"cell": {"a": 6.392, "b": 3.684, "c": 9.407, "beta": 97.41}, "sites": [["Pt", "2a", 0, 0, 0], ["N", "4i", 0.0497, 0, 0.4568], ["Se", "4i", 0.36, 0, 0.1417]], "relaxed_in": "r²SCAN+rVV10", "starting_structure": "a calculated one from the Alexandria database"}, "ground_state": {"method": "r²SCAN+rVV10", "program": "dft", "energy_above_hull_meV_per_atom": 23, "magnetic_order": "none"}, "notes_on_the_results": {"notes": ["Without the coupling, neither edge is a threefold level that lies clear of the other bands, so no split-off energy is given."]}, "run_times": {"this_property": ["r²SCAN single point, 2 runs (5 atoms): 6 s (72 k-points) and 11 s (363 k-points) on 4 vCPUs (AMD EPYC).", "r²SCAN single point with band energies, 3 runs (5 atoms, 72 k-points): from 6 s (bands at 60 k-points) to 16 s (bands at 166 k-points) on 4 vCPUs (AMD EPYC), summing to 30 s.", "r²SCAN+SOC single point with band energies (5 atoms, 72 k-points, with a search for the band edges over many further k-points): 8 s on 16 vCPUs (AMD EPYC).", "Together these used 5.3 vCPU-minutes."]}}